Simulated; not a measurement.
{"formula": "Rb3ZnB5O10", "space_group": "P2_1/c", "property": "electric field gradients and quadrupole couplings", "method": {"name": "r²SCAN", "program": "dft", "known_error": "In our tests on 74 crystals, 83 quadrupole couplings of various elements lay typically 10% from the measured ones, and within 25% four times in five, though small ones can be far off."}, "notes": ["The gradients are for atoms at rest. Vzz is the tensor's principal value of largest size. A coupling is the size of eQVzz/h, for the isotope's tabulated quadrupole moment Q (Stone, IAEA, INDC(NDS)-0833, 2021). A site's number counts its element's sites in the structure's order.", "The remaining notes are on the crystal's structure and ground state.", "The gap in r²SCAN is typically 20 to 30% too narrow, by our tests."], "caution": "Some of these results are doubtful; see the notes after them.", "values": {"sites": {"Rb1": {"Vzz_1e21_V_per_m2": -4.91, "asymmetry": 0.57, "isotope": "87Rb", "quadrupole_coupling_size_MHz": 15.9, "highest_NQR_line_MHz": 8.34}, "Rb2": {"Vzz_1e21_V_per_m2": 2.75, "asymmetry": 0.72, "isotope": "87Rb", "quadrupole_coupling_size_MHz": 8.88, "highest_NQR_line_MHz": 4.8}, "Rb3": {"Vzz_1e21_V_per_m2": -4.01, "asymmetry": 0.92, "isotope": "87Rb", "quadrupole_coupling_size_MHz": 12.9, "highest_NQR_line_MHz": 7.32}, "Zn": {"Vzz_1e21_V_per_m2": 2.61, "asymmetry": 1.0, "isotope": "67Zn", "quadrupole_coupling_size_MHz": 7.71, "highest_NQR_line_MHz": 2.04}, "B1": {"Vzz_1e21_V_per_m2": 2.61, "asymmetry": 0.47, "Vzz_axis": "at 88° to its shortest bond (to O)", "isotope": "11B", "quadrupole_coupling_size_MHz": 2.56, "highest_NQR_line_MHz": 1.33}, "B2": {"Vzz_1e21_V_per_m2": 2.56, "asymmetry": 0.52, "Vzz_axis": "at 88° to its shortest bond (to O)", "isotope": "11B", "quadrupole_coupling_size_MHz": 2.51, "highest_NQR_line_MHz": 1.31}, "B3": {"Vzz_1e21_V_per_m2": 0.31, "asymmetry": 0.95, "Vzz_axis": "at 87° to its shortest bond (to O)", "isotope": "11B", "quadrupole_coupling_size_MHz": 0.306, "highest_NQR_line_MHz": 0.175}, "B4": {"Vzz_1e21_V_per_m2": 2.59, "asymmetry": 0.47, "Vzz_axis": "at 89° to its shortest bond (to O)", "isotope": "11B", "quadrupole_coupling_size_MHz": 2.54, "highest_NQR_line_MHz": 1.32}, "B5": {"Vzz_1e21_V_per_m2": 2.61, "asymmetry": 0.47, "Vzz_axis": "at 89° to its shortest bond (to O)", "isotope": "11B", "quadrupole_coupling_size_MHz": 2.56, "highest_NQR_line_MHz": 1.33}, "O1": {"Vzz_1e21_V_per_m2": 7.93, "asymmetry": 0.55, "isotope": "17O", "quadrupole_coupling_size_MHz": 4.91, "highest_NQR_line_MHz": 1.4}, "O2": {"Vzz_1e21_V_per_m2": 8.32, "asymmetry": 0.09, "isotope": "17O", "quadrupole_coupling_size_MHz": 5.15, "highest_NQR_line_MHz": 1.54}, "O3": {"Vzz_1e21_V_per_m2": -6.91, "asymmetry": 0.64, "isotope": "17O", "quadrupole_coupling_size_MHz": 4.28, "highest_NQR_line_MHz": 1.2}, "O4": {"Vzz_1e21_V_per_m2": -8.05, "asymmetry": 0.7, "isotope": "17O", "quadrupole_coupling_size_MHz": 4.98, "highest_NQR_line_MHz": 1.39}, "O5": {"Vzz_1e21_V_per_m2": 8.34, "asymmetry": 0.08, "isotope": "17O", "quadrupole_coupling_size_MHz": 5.16, "highest_NQR_line_MHz": 1.55}, "O6": {"Vzz_1e21_V_per_m2": 8.09, "asymmetry": 0.36, "isotope": "17O", "quadrupole_coupling_size_MHz": 5.01, "highest_NQR_line_MHz": 1.47}, "O7": {"Vzz_1e21_V_per_m2": 8.47, "asymmetry": 0.5, "isotope": "17O", "quadrupole_coupling_size_MHz": 5.24, "highest_NQR_line_MHz": 1.51}, "O8": {"Vzz_1e21_V_per_m2": -7.36, "asymmetry": 0.47, "isotope": "17O", "quadrupole_coupling_size_MHz": 4.56, "highest_NQR_line_MHz": 1.31}, "O9": {"Vzz_1e21_V_per_m2": 7.54, "asymmetry": 0.42, "isotope": "17O", "quadrupole_coupling_size_MHz": 4.67, "highest_NQR_line_MHz": 1.36}, "O10": {"Vzz_1e21_V_per_m2": -8.27, "asymmetry": 0.54, "isotope": "17O", "quadrupole_coupling_size_MHz": 5.12, "highest_NQR_line_MHz": 1.46}}}, "structure": {"cell": {"a": 10.431, "b": 9.367, "c": 13.506, "beta": 122.85}, "sites": [["Rb", "4e", 0.0135, 0.1246, 0.3422], ["Rb", "4e", 0.3091, 0.5697, 0.8025], ["Rb", "4e", 0.4455, 0.1679, 0.8908], ["Zn", "4e", 0.3297, 0.1928, 0.0725], ["B", "4e", 0.0855, 0.1867, 0.1095], ["B", "4e", 0.1364, 0.5373, 0.4383], ["B", "4e", 0.1788, 0.7187, 0.0281], ["B", "4e", 0.3264, 0.0047, 0.5515], ["B", "4e", 0.3743, 0.6178, 0.2281], ["O", "4e", 0.0216, 0.0679, 0.1323], ["O", "4e", 0.0123, 0.7108, 0.9667], ["O", "4e", 0.1871, 0.0894, 0.9269], ["O", "4e", 0.2383, 0.1945, 0.1649], ["O", "4e", 0.2309, 0.6426, 0.5132], ["O", "4e", 0.2313, 0.6042, 0.9827], ["O", "4e", 0.2456, 0.6973, 0.1556], ["O", "4e", 0.3414, 0.1234, 0.5032], ["O", "4e", 0.4132, 0.5126, 0.1747], ["O", "4e", 0.4572, 0.6349, 0.3453]], "relaxed_in": "r²SCAN", "starting_structure": "a calculated one from the Materials Project"}, "ground_state": {"method": "r²SCAN", "program": "dft", "energy_above_hull_meV_per_atom": 0, "magnetic_order": "none"}, "notes_on_the_results": {"notes": ["By Löwdin's projections, B1's p orbital along the axis of Vzz holds 0.54 electrons, and the two across it 0.62 each on average; B4's p orbital along the axis of Vzz holds 0.57 electrons, and the two across it 0.63 each on average; B5's p orbital along the axis of Vzz holds 0.56 electrons, and the two across it 0.63 each on average. These counts move charge from anions to cations, so they compare only between sites with like neighbours, and to about 0.03 electron. In our tests an imbalance of under 0.2 electron followed the gradient poorly.", "Where the asymmetry is near 1, Vzz's sign and axis say little."]}, "run_times": {"this_property": ["r²SCAN single point with electric field gradients (76 atoms, 36 k-points): 34 s on 16 vCPUs (AMD EPYC).", "r²SCAN single point (76 atoms, 36 k-points): 67 s on 16 vCPUs (AMD EPYC).", "Together these used 27 vCPU-minutes."]}}